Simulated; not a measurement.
{"formula": "LiYSiO4", "space_group": "P2_1/c", "property": "lattice thermal conductivity", "of": {"temperature_K": 600}, "method": {"name": "the phonons' Boltzmann equation with three-phonon, four-phonon and isotope scattering, and wave-like tunnelling between branches, on forces from r²SCAN", "program": "The DFT code, phono3py 4.13 and FourPhonon 1.3, with our own scripts for the force constants", "known_error": "In our test of r²SCAN near 300 K on 7 crystals with such strongly damped phonons, it was typically a factor of 1.4 from the measured value, and mostly too low."}, "notes": ["The crystal is taken as perfectly ordered, and any mixing of its elements on one kind of site, as in a solid solution, would usually lower the conductivity, and greatly if their masses differ widely.", "The conductivity is a mean over directions, for the perfect lattice as it is at 0 K, whether or not that survives to this temperature.", "The force constants were fitted to the forces in 70 randomly displaced supercells, with Born charges found by perturbation theory with r²SCAN.", "The strongest bonds set the cubic forces' share, which says little of a loosely held atom.", "The carriers' medians are weighted by the heat that each mode carries, and that of the free path needn't be the product of the other two. These medians follow whichever modes still carry the heat, so more scattering can raise them.", "Branches are counted from the lowest at each wavevector.", "The phonons' mesh has 147 wavevectors, and a listed mode's share of the heat is that of all its equivalent wavevectors together. The modes nearest Γ also stand for the longer waves that the mesh misses, so their shares, and those of the lowest frequencies, depend on the mesh.", "Tunnelling between branches is in the conductivity, and is left out of the shares of the heat and of the medians.", "An element's sites are numbered in the order in which the structure lists them.", "Wavevectors q are in the reciprocal axes of the conventional cell.", "The remaining notes are on the crystal's structure and ground state.", "The gap in r²SCAN is typically 20 to 30% too narrow, by our tests."], "caution": "Some of these results are doubtful; see the notes after them.", "values": {"conductivity_W_per_m_K": 3.5, "conductivity_by_axis_W_per_m_K": {"a": 4.0, "b": 3.5, "c": 3.1}, "principal_conductivities_W_per_m_K": [2.9, 3.5, 4.0], "isotopically_pure_conductivity_W_per_m_K": 3.5, "conductivity_in_100_nm_grains_W_per_m_K": 2.9, "conductivity_by_axis_within_one_100_nm_grain_W_per_m_K": {"a": 3.4, "b": 2.8, "c": 2.6}, "frequency_below_which_heat_is_carried_in_100_nm_grains_cm-1": {"50%": 86, "90%": 226}, "percent_of_heat_by_the_lowest_three_branches_in_100_nm_grains": 60, "lattice_thermal_diffusivity_mm2_per_s": 1.1, "isochoric_heat_capacity_MJ_per_m3_K": 3.12, "heat_carriers": {"median_free_path_nm": 17, "median_speed_km_per_s": 3.4, "median_lifetime_ps": 4.0, "percent_of_heat_capacity_that_carries_half_the_heat": 0.62}, "frequency_below_which_heat_is_carried_cm-1": {"50%": 75, "90%": 195}, "percent_of_heat_by_frequency_cm-1": {"0 to 50": 26, "50 to 100": 45, "100 to 150": 15, "150 to 200": 5, "200 to 250": 3, "250 to 300": 1, "300 to 350": 1, "350 to 400": 0, "over 400": 5}, "percent_of_heat_by_branch": {"1": 25, "2": 27, "3": 14, "4": 7, "5": 8, "6": 3, "7 to 84": 16}, "modes_that_carry_the_most_heat": [{"branch": 3, "at": "q = (0, 1/7, 0)", "equivalent_wavevectors": 2, "frequency_cm-1": 52, "speed_km_per_s": 6.5, "lifetime_ps": 9.6, "percent_of_heat": 3.5}, {"branch": 3, "at": "q = (1/7, 0, 0)", "equivalent_wavevectors": 2, "frequency_cm-1": 74, "speed_km_per_s": 7.2, "lifetime_ps": 5.8, "percent_of_heat": 3.3}, {"branch": 2, "at": "q = (0, 1/7, 0)", "equivalent_wavevectors": 2, "frequency_cm-1": 34, "speed_km_per_s": 4.2, "lifetime_ps": 21, "percent_of_heat": 3.3}, {"branch": 3, "at": "q = (1/7, 1/7, 0)", "equivalent_wavevectors": 4, "frequency_cm-1": 89, "speed_km_per_s": 6.7, "lifetime_ps": 4.0, "percent_of_heat": 3.2}, {"branch": 2, "at": "q = (1/7, 1/7, 0)", "equivalent_wavevectors": 4, "frequency_cm-1": 49, "speed_km_per_s": 3.7, "lifetime_ps": 12, "percent_of_heat": 3.0}, {"branch": 2, "at": "q = (1/7, 1/7, −1/3)", "equivalent_wavevectors": 4, "frequency_cm-1": 54, "speed_km_per_s": 3.7, "lifetime_ps": 10, "percent_of_heat": 2.8}, {"branch": 1, "at": "q = (0, 1/7, 0)", "equivalent_wavevectors": 2, "frequency_cm-1": 24, "speed_km_per_s": 3.2, "lifetime_ps": 30, "percent_of_heat": 2.7}, {"branch": 2, "at": "q = (1/7, 0, −1/3)", "equivalent_wavevectors": 2, "frequency_cm-1": 48, "speed_km_per_s": 3.8, "lifetime_ps": 14, "percent_of_heat": 2.5}], "heat_capacity_weighted_anharmonic_linewidth_percent_of_frequency": 4.2, "cubic_forces_at_classical_thermal_displacements_percent_of_harmonic": 20, "four_phonon_percent_of_heat_carrying_phonons_scattering": 9, "tunnelling_percent_of_conductivity": 19}, "structure": {"cell": {"a": 5.405, "b": 6.181, "c": 10.835, "beta": 113.59}, "sites": [["Li", "4e", 0.0799, 0.1337, 0.4305], ["Y", "4e", 0.4465, 0.6177, 0.6523], ["Si", "4e", 0.0947, 0.6512, 0.3588], ["O", "4e", 0.1843, 0.6633, 0.9747], ["O", "4e", 0.2252, 0.0713, 0.9447], ["O", "4e", 0.2312, 0.1402, 0.2236], ["O", "4e", 0.2393, 0.6613, 0.2518]], "relaxed_in": "r²SCAN", "starting_structure": "a calculated one from the Materials Project"}, "ground_state": {"method": "r²SCAN", "program": "dft", "energy_above_hull_meV_per_atom": 0, "magnetic_order": "none"}, "notes_on_the_results": {"notes": ["The direction of the lowest principal value lies 1° from the normal to a and b.", "The conductivity would be 9% higher without four-phonon scattering, and unchanged in the relaxation-time approximation.", "Our own correction for the longest sound waves, which phono3py's mesh samples poorly, gives 15% of the conductivity.", "The grains' walls are taken to scatter every phonon. The conductivity in grains includes 0.64 W/(m K) of tunnelling, which was calculated again with the walls' scattering added to the modes' widths. The values by axis within one grain include tunnelling.", "Tunnelling isn't calculated again for the mean values without four-phonon scattering and with one isotope of each element, but is held at 0.64 W/(m K).", "By the fitted force constants, the lowest optical mode at Γ is 84 cm⁻¹, moving the atoms mostly along b, with 52% of its kinetic energy on Y, 35% on O (15% on O3 and 11% on O4) and 13% on Si; and the lowest mode of the waves that double the cell, at q = (0, 0, 1/2), is 51 cm⁻¹, with 51% of its kinetic energy on Y, 32% on O and 14% on Si. A mode can be low because its atoms are heavy, so these shares needn't show which atom is held most loosely.", "At 600 K its phonons are strongly damped. Heat then also shifts their frequencies, which is left out, and can change the value by a third or more.", "A separate calculation of its harmonic spectrum, by frozen waves, found no imaginary mode at its own wavevectors."]}, "run_times": {"this_property": ["Drawing of randomly displaced supercells: 3 s on 4 vCPUs (AMD EPYC).", "r²SCAN single point, 68 runs: from 6 s (112 atoms, 2 k-points) to 39 s (140 atoms, 6 k-points) on 16 vCPUs, summing to 14 min.", "r²SCAN single point, 6 runs (84 atoms, 2 k-points): 13 to 15 s each on 4 vCPUs (AMD EPYC), summing to 85 s.", "r²SCAN DFPT permittivity and Born charges with their ground state (28 atoms, 30 k-points, further k-points of its own for the field's response): 26 s on 16 vCPUs (AMD EPYC).", "phono3py and FourPhonon, phonon Boltzmann transport with three-phonon scattering and randomly sampled four-phonon processes, after a fit of force constants to given forces (28 atoms, 147 three-phonon q-points): 11 min on 16 vCPUs (AMD EPYC).", "Together these used 6.7 vCPU-hours."]}}